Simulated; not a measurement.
{"property": "segregation of a dopant, solute or vacancy to a planar fault", "host": "Ru", "host_structure": "fcc", "fault": "coherent twin boundary on (1 1 1)", "guest": "Pb on a site of Ru", "series": ["Guests on sites of Ru at the coherent twin boundary on (1 1 1) in fcc Ru"], "definition": "A segregation energy is that of the cell with the guest at a site, less that with it at the reference, 8.7 Å from the fault's middle. A negative one means that the fault binds the guest.", "method": "r²SCAN, with plane waves and PAW, in a fixed periodic cell of 192 sites, in which the faults lie 17 Å apart and the guest 9.3 Å from its images. The learned potential PET-MAD, which knows no charge, relaxed 15 starts, with the guest or its neighbours pushed off each site. r²SCAN relaxed every atom, from each ideal site, keeping each start's symmetry. The plane waves faded out smoothly about a cutoff of 450 eV, with Gaussian smearing of 0.2 eV, and energies are taken to zero width. It was relaxed on 4×4×1 k-points, and its energy is on 7×7×2. The DFT code's search for lower electronic states ran on each final structure, on the coarser mesh, and included magnetic ones. PBEsol and RPBE repeated the main sites as single points on r²SCAN's structures, at 360 and 360 eV. The structures were scaled by 0.996 for PBEsol and 1.012 for RPBE, which brings the pure host to that functional's own volume. There is no spin–orbit coupling, and no vibration or temperature. Neighbours are listed out to 3.27 Å, or to 1.22 times the nearest one's distance if that is more.", "known_errors": "No segregation energy has been checked directly. The changes that they imply in an intrinsic fault's energy missed their check against four measured alloys of Cu and Ag, with 5 to 10% of solute: all fell, as measured, but the median error was 75% (8 mJ/m²), and the three of Cu fell too far. Wider or longer cells, or denser k-meshes, moved the energies of ten substitutional solutes in nonmagnetic elemental metals by 0.005 eV (5%) on average, and at most by 0.02. Larger cells weren't tried in compounds. A search with three times the starts and no symmetry changed one of 13 cases drawn at random, none of them an interstitial, by over 0.01 eV. That was Ni in TiN, by 0.06, which can leave its site in several directions. A metal's expansion is an estimate, corrected by the finer mesh's stress and a guessed stiffness, and can differ by 0.05 Å from its relaxed structure's.", "doubts": ["Some of these results are doubtful; see the notes after them."], "segregation_energy_on_the_site_nearest_the_fault's_middle_eV": {"r2SCAN": 0.591, "PBEsol": 0.541, "RPBE": 0.553}, "agreement": "The methods agree on the sign. They span 0.05, or 9% of their mean size.", "lowest_site_near_the_fault": {"height_ang": -4.36, "segregation_energy_eV": {"r2SCAN": -0.042, "PBEsol": -0.047, "RPBE": -0.039}}, "sites": [{"height_ang": 0.0, "segregation_energy_eV": {"r2SCAN": 0.591, "PBEsol": 0.541, "RPBE": 0.553}, "r2SCAN": {"without_the_guest": {"stacking": "hexagonal", "neighbours_ang": "6 Ru at 2.638, 6 Ru at 2.677", "bader_charge_e": 0.01}, "neighbours_ang": "6 Ru at 2.738, 6 Ru at 2.790", "move_off_the_site_ang": 0.0, "bader_charge_e": 0.32, "segregation_on_the_coarser_mesh_eV": 0.639}}, {"height_ang": -2.14, "segregation_energy_eV": {"r2SCAN": 0.409, "PBEsol": 0.379, "RPBE": 0.375}, "r2SCAN": {"without_the_guest": {"stacking": "cubic", "neighbours_ang": "3 Ru at 2.638, 6 Ru at 2.677, 3 Ru at 2.709", "bader_charge_e": 0.0}, "neighbours_ang": "3 Ru at 2.771, 9 Ru at 2.786", "move_off_the_site_ang": 0.08, "bader_charge_e": 0.31, "segregation_on_the_coarser_mesh_eV": 0.437}}, {"height_ang": -4.36, "segregation_energy_eV": {"r2SCAN": -0.042, "PBEsol": -0.047, "RPBE": -0.039}, "r2SCAN": {"without_the_guest": {"stacking": "cubic", "neighbours_ang": "3 Ru at 2.661, 6 Ru at 2.677, 3 Ru at 2.709", "bader_charge_e": -0.01}, "neighbours_ang": "6 Ru at 2.784, 3 Ru at 2.803, 3 Ru at 2.818", "move_off_the_site_ang": 0.01, "bader_charge_e": 0.3, "segregation_on_the_coarser_mesh_eV": -0.039}}, {"height_ang": -6.53, "segregation_energy_eV": {"r2SCAN": 0.16}, "r2SCAN": {"without_the_guest": {"stacking": "cubic", "neighbours_ang": "3 Ru at 2.661, 6 Ru at 2.677, 3 Ru at 2.682", "bader_charge_e": 0.01}, "neighbours_ang": "6 Ru at 2.783, 6 Ru at 2.803", "move_off_the_site_ang": 0.0, "bader_charge_e": 0.31, "segregation_on_the_coarser_mesh_eV": 0.143}}, {"height_ang": -8.72, "role": "the reference", "stands_at_eV": 0.0, "r2SCAN": {"without_the_guest": {"stacking": "cubic", "neighbours_ang": "6 Ru at 2.677, 6 Ru at 2.682", "bader_charge_e": 0.0}, "neighbours_ang": "6 Ru at 2.785, 6 Ru at 2.806", "move_off_the_site_ang": 0.0, "bader_charge_e": 0.3}}], "change_in_the_fault's_energy_for_each_percent_of_those_sites_mJ_per_m2": {"about": "It's an estimate for dilute guests spread at random, with no segregation. One part sums the energies on the 5 atomic planes of Ru nearest the fault, and is uncertain by about 20.7, from the reference alone. The other is from the fault's own stress, as each per cent changes the lattice by +0.224%, taken as alike along all axes.", "r2SCAN": 25.6, "its_parts": {"from_the_sites": 34.2, "from_the_lattice": -8.6}}, "relaxation_volume_at_the_reference_from_the_cell's_pressure_r2SCAN_ang3": 9.1, "clean_fault_r2SCAN": {"energy_mJ_per_m2": -252, "expansion_along_the_normal_ang": -0.04, "volume_for_each_site_ang3": 13.53}, "perfect_crystal_r2SCAN": {"space_group": "Fm-3m (225)", "unstrained_cell_to_which_the_indices_refer": {"a_ang": 3.786, "b_ang": 3.786, "c_ang": 3.786, "alpha": 90.0, "beta": 90.0, "gamma": 90.0}, "bulk_modulus_at_fixed_shape_and_sites_GPa": 332}, "structures_r2SCAN": {"about": "The atoms are those nearest the guest, in Å from it, with z along the fault's normal.", "cell_ang": [[8.031, -4.636, 0.0], [0.0, 9.273, 0.0], [0.0, 0.0, 34.883]], "at_a_height_of_0.0_ang": ["Pb 0.000 0.000 0.000", "Ru 1.362 2.375 0.000", "Ru 2.738 -0.008 0.000", "Ru -1.375 -2.367 0.000", "Ru 1.375 -2.367 0.000", "Ru -2.738 -0.008 0.000", "Ru -1.362 2.375 0.000", "Ru -1.414 0.817 -2.262", "Ru -1.414 0.817 2.262", "Ru 0.000 -1.633 -2.262", "Ru 0.000 -1.633 2.262", "Ru 1.414 0.817 -2.262", "Ru 1.414 0.817 2.262", "Ru -2.671 -1.542 -2.143", "Ru -2.671 -1.542 2.143", "Ru 2.671 -1.542 -2.143", "Ru 2.671 -1.542 2.143", "Ru 0.000 3.084 -2.143", "Ru 0.000 3.084 2.143", "Ru -2.687 3.087 -2.155", "Ru -2.687 3.087 2.155", "Ru 1.330 -3.870 -2.155", "Ru 1.330 -3.870 2.155", "Ru 4.014 2.317 0.000", "Ru 0.000 -4.635 0.000", "Ru -4.014 2.317 0.000", "Ru -1.331 -0.769 -4.380", "Ru -1.331 -0.769 4.380", "Ru 0.000 1.537 -4.380", "Ru 0.000 1.537 4.380"], "at_the_reference": ["Pb 0.000 0.000 0.000", "Ru 1.392 2.412 0.000", "Ru 2.785 0.000 0.000", "Ru -1.392 -2.412 0.000", "Ru 1.392 -2.412 0.000", "Ru -2.785 0.000 0.000", "Ru -1.392 2.412 0.000", "Ru 1.396 0.806 -2.296", "Ru -1.396 -0.806 2.296", "Ru 1.396 -0.806 2.296", "Ru 0.000 -1.612 -2.296", "Ru 0.000 1.612 2.296", "Ru -1.396 0.806 -2.296", "Ru 2.657 1.534 2.181", "Ru -2.657 -1.534 -2.181", "Ru 0.000 -3.068 2.181", "Ru 2.657 -1.534 -2.181", "Ru -2.657 1.534 2.181", "Ru 0.000 3.068 -2.181", "Ru 4.015 2.318 0.000", "Ru 0.000 4.636 0.000", "Ru 4.015 -2.318 0.000", "Ru -4.008 -0.782 2.206", "Ru 2.681 3.080 -2.206", "Ru -2.681 -3.080 2.206", "Ru 4.008 0.782 -2.206", "Ru -1.327 -3.862 -2.206", "Ru 2.681 -3.080 2.206", "Ru 1.327 -3.862 -2.206", "Ru 4.008 -0.782 2.206"]}, "notes_on_the_results": {"doubts": ["The two farthest sites differ by 0.160 eV, or 27% of the largest energy near the fault, so the reference is that uncertain."]}, "run_times": ["r²SCAN relaxation of the perfect crystal, in the DFT code (1 atoms): 14 s on 8 vCPUs (AMD EPYC).", "r²SCAN relaxation of a fault, with single points of it and of the perfect crystal, in the DFT code (16 atoms): 452 s on 16 vCPUs (AMD EPYC).", "a search of a guest's sites and forms on the learned potential PET-MAD (192 atoms): 77 s on 16 vCPUs (AMD EPYC).", "r²SCAN runs of the wide cell without a guest, in the DFT code, 2 runs (192 atoms): 129 to 582 s each on 16 vCPUs (AMD EPYC).", "r²SCAN relaxation and single point of a guest at one site, in the DFT code, 5 runs (192 atoms): 1,792 to 4,138 s each on 32 vCPUs (AMD EPYC 9755, Intel Xeon).", "PBEsol search for the perfect crystal's volume, in the DFT code (1 atoms): 8 s on 8 vCPUs (AMD EPYC).", "PBEsol single points on r²SCAN's structures, in the DFT code, 4 runs (192 atoms): 629 to 1,909 s each on 16 vCPUs (AMD EPYC, Intel Xeon, Intel Xeon 6975P-C).", "RPBE search for the perfect crystal's volume, in the DFT code (1 atoms): 7 s on 8 vCPUs (AMD EPYC).", "RPBE single points on r²SCAN's structures, in the DFT code, 4 runs (192 atoms): 1,177 to 2,783 s each on 16 vCPUs (Intel Xeon, Intel Xeon 6975P-C)."]}